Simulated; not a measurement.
{"formula": "Bi4SeS5", "space_group": "C2/m", "property": "electronic permittivity and Born charges", "method": {"name": "HSE06 perturbation theory, with the ions held, on the structure from r²SCAN+rVV10", "program": "dft", "known_error": "In our tests of HSE06 on 19 crystals without moments, the electronic permittivity was typically 2% from the measured one, and at worst 35% too low."}, "notes": ["The indices and the reflectance, at normal incidence, hold well below the gap and above the vibrations, and the polarisability is by Clausius and Mossotti's relation. A single permittivity is a mean over directions, and the single index and the reflectance follow from the mean electronic permittivity. The principal indices are listed lowest first, and the birefringence is their spread.", "Tensors have x along a and y in the plane of a and b, and a Born tensor is that of the atom at its site's listed position, with a row for each direction of the field. An element's sites are numbered in the structure's order.", "The structure's stability wasn't tested in HSE06.", "The remaining notes are on the crystal's structure and ground state.", "The ground state's two gaps alone don't show whether spin–orbit coupling has inverted the bands.", "Without spin–orbit coupling, the gap in r²SCAN+rVV10 of a compound of Pb, Bi or Po can be far wider than the real one, as it is in PbTe and Bi₂Te₃.", "With spin–orbit coupling a gap in r²SCAN+rVV10 is usually too narrow, unless the bands are inverted, so it needn't be nearer the real one than the gap without."], "caution": "Some of these results are doubtful; see the notes after them.", "values": {"electronic_permittivity": 14.2, "refractive_index": 3.77, "principal_refractive_indices": [3.272, 3.963, 4.034], "birefringence": 0.762, "reflectance_below_the_gap": 0.337, "electronic_polarisability_Å3_per_formula_unit": 54.7, "electronic_permittivity_tensor": [[13.5, 0, -2.5], [0, 16.3, 0], [-2.5, 0, 12.9]], "born_charges_e": [{"site": "Bi1", "mean": 5.01, "tensor": [[6.56, 0, -2.07], [0, 6.17, 0], [-0.7, 0, 2.3]]}, {"site": "Bi2", "mean": 6.77, "tensor": [[6.12, 0, -0.59], [0, 7.38, 0], [-1.83, 0, 6.81]]}, {"site": "Se", "mean": -5.32, "tensor": [[-4.17, 0, 0.31], [0, -5.59, 0], [0.22, 0, -6.18]]}, {"site": "S1", "mean": -5.64, "tensor": [[-1.68, 0, 2.14], [0, -8.68, 0], [3.16, 0, -6.56]]}, {"site": "S2", "mean": -3.53, "tensor": [[-5.61, 0, 0.64], [0, -3.4, 0], [0.04, 0, -1.57]]}, {"site": "S3", "mean": -2.77, "tensor": [[-4.14, 0, 0.8], [0, -3.01, 0], [0.81, 0, -1.16]]}]}, "structure": {"cell": {"a": 17.618, "b": 4.066, "c": 8.15, "beta": 105.84}, "sites": [["Bi", "4i", 0.1827, 0, 0.1146], ["Bi", "4i", 0.4844, 0, 0.7229], ["Se", "2a", 0, 0, 0], ["S", "2c", 0, 0, 0.5], ["S", "4i", 0.3377, 0, 0.1353], ["S", "4i", 0.3327, 0, 0.6524]], "relaxed_in": "r²SCAN+rVV10", "starting_structure": "a calculated one from the Alexandria database"}, "ground_state": {"method": "r²SCAN+rVV10", "program": "dft", "energy_above_hull_meV_per_atom": 102, "magnetic_order": "none"}, "notes_on_the_results": {"notes": ["Where the gap without exact exchange is narrow or closed, as it is here, HSE06's electronic permittivity can be far off. In our test on PbS, as HSE06 relaxed it, it was 24% too low.", "Spin–orbit coupling more than halves the gap in r²SCAN+rVV10, so these values, which leave it out, may be far off."]}, "run_times": {"this_property": ["HSE06 single point (10 atoms, 36 k-points): 19 s on 16 vCPUs (AMD EPYC).", "HSE06 DFPT permittivity and Born charges with their ground state (10 atoms, 36 k-points, 432-point k-mesh for the field's response in a reduced basis, 1,152-point k-mesh for the sum of the electric susceptibility, 12-point k-mesh for the exact exchange in that response): 70 min on 32 vCPUs (Intel Xeon).", "Together these used 37 vCPU-hours."]}}